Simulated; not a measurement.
{"compound": "Hf(C17H29)(C7H7)", "formula": "C24H36Hf", "g_per_mol": 503.0, "ligands_with_charges_guessed_from_their_bond_lengths": {"C17H29": "CC(C)c1c[c-](C(C)C)c(C(C)C)c1C(C)C, bound by 5 C in the start", "C7H7": "C1=CC=C[CH-]C=C1, bound by 7 C in the start"}, "crystal": "This packing is hypothetical. The start is the measured structure of Zr(C17H29)(C7H7) (at 150 K, Glöckner et al., 2012, doi:10.1039/c2dt12132h; COD 7019078), with its Zr replaced by Hf. A real crystal of the compound, if there is one, may pack or join in another way, which would probably make it less volatile. As it's used here, it's in P2_1/c and is made of molecules, with 4 C24H36Hf in a primitive cell.", "method": "Plane-wave PAW DFT in VASP 6.6.1, at 520 eV, without spin–orbit coupling. rev-vdW-DF2 relaxed the crystal, with its cell and in its starting symmetry unless a mode at Γ proved clearly unstable, and the free molecule. r²SCAN-D4, r²SCAN+rVV10 and, in all but the dearest crystals, PBE0-D4 are single points on those structures. The compound is taken to stay this crystal and to evaporate whole: melting, other crystal forms, the loss of a ligand and decomposition weren't calculated, so a value doesn't show that it can be sublimed. Each molecule is in a cube that keeps it over 9 Å from its images, with a dipole correction. The crystal's k-mesh is 2×1×1 for its energies, in a primitive cell of 8.5×14.9×16.3 Å, and repeats over at least 10.5 Å for its relaxation. PBE0's exact exchange is cut off at 7 Å in both phases. No larger or smaller molecule was tried in the vapour. Its vibrations weren't calculated, so it has no vapour pressure, and the crystal's stability is untested.", "known_errors": ["In a check against measurements, rev-vdW-DF2 met our marks for enthalpies and temperatures, but missed our mark for changes between like compounds. They're mostly halides, carbonyls, cyclopentadienyls and β-diketonates, with no amide or alkoxide. Some vibrations, single points and gases' shapes were redone after its first scores.", "On 69 measured crystals the enthalpy's mean error was 13% in rev-vdW-DF2, 13% in r²SCAN-D4, 19% in r²SCAN+rVV10 and 11% in PBE0-D4, with biases of +8%, +3%, +17% and +3%. Part of that is the measurements', as two of one compound differ by 13% on average, in the 39 that have several. In rev-vdW-DF2 the change between 92 like pairs was off by 14 kJ/mol (81% of its mean size), with the right sign in 40 of the 53 changes of 10 kJ/mol or more.", "On 29, the kelvins at which a measured pressure is reached were off by 8%, 12%, 8% and 12%, in that order of methods, and the pressures by a mean 1.0, 1.6, 1.0 and 1.7 powers of ten. For the 16 metal-organics, hypothetical packings included, log10 of the calculated pressure over the measured one averaged +1.2, +1.9, +0.1 and +2.4, and 9 M(acac)3's entropies of sublimation were 12 to 20% too high, which r²SCAN+rVV10's high enthalpies offset.", "Hypothetical packings were off by 24% in 25 enthalpies and 15% in 6 temperatures, in rev-vdW-DF2. The worst temperature, ZrBr4's, was off by -44%.", "A second DFT program, our DFT code, repeated 44 early crystals' static energies on the same structures. It differed by a mean 1.5% in r²SCAN+rVV10, but was always lower in rev-vdW-DF2: by 4 to 7% for compounds with carbon, and by up to 18% for halides.", "In small crystals, 680 eV (six tested) or finer grids (five) moved the static energies by 0.6% at most. Another 3 Å on the least vacuum and the mesh's least repeat (eleven) moved them by up to 0.3%, or 2% in SbI3. A larger cell for the vibrations moved six crystals' entropies by up to 1.6%, and their lowest optical modes by up to 7%, but in 39 whose first cell had forces of over 0.04 eV/Å it moved the entropy by up to 6%, and in 17 of those a low mode by 10 to 58%. ", "For a random 30 early molecules of over 35 atoms, a longer search of the gas's shapes, from another seed, gained at most 0.6 kJ/mol (0.3% of the static energy). "], "spin": {"net_unpaired_electrons": "0", "about": "The lowest that was found in r²SCAN, for the molecule in its starting shape. It's held in both phases, with the crystal's molecules parallel.", "others_in_kJ_per_mol_above_it": {"2": 187}}, "sublimation": [{"change": "Hf(C17H29)(C7H7), crystal → Hf(C17H29)(C7H7), gas", "static_energy_kJ_per_mol": {"rev-vdW-DF2": 138.6, "r²SCAN-D4": 117.8, "r²SCAN+rVV10": 142.0, "PBE0-D4": 110.8, "range": "31.2 kJ/mol, 25% of their mean size"}, "enthalpy_at_298_K_kJ_per_mol_guessed_as_2RT_less": {"rev-vdW-DF2": 133.6, "r²SCAN-D4": 112.8, "r²SCAN+rVV10": 137.0, "PBE0-D4": 105.8, "range": "31.2 kJ/mol, 26% of their mean size"}}], "parts_of_the_first_static_energy_kJ_per_mol": {"parting_the_rigid_molecules_in_rev-vdW-DF2": 143.7, "their_relaxing_in_the_gas_in_rev-vdW-DF2": -5.1, "the_D4_term_of_r²SCAN-D4": 80.7, "the_D4_term_of_PBE0-D4": 126.7}, "in_rev-vdW-DF2": {"mean_bonds_Å": {"relaxed_crystal": {"Hf–C": 2.386}, "gas": {"Hf–C": 2.385}}, "crystal": {"density_g_per_cm3": 1.61, "short_contacts_between_molecules_Å": {"C···H": 2.65, "H···H": 2.09, "C···C": 3.56}, "space_group": "P2_1/c", "hall_symbol": "-P 2ybc", "cell_Å_and_degrees": [14.941, 8.523, 16.298, 90.0, 90.673, 90.0], "fractional_sites": "Hf 0.8270 0.6777 0.6972; C 0.7284 0.0952 0.5101; C 0.8883 0.0227 0.5403; C 0.6781 0.1032 0.8438; C 0.8208 0.9665 0.8859; C 0.5413 0.7886 0.5547; C 0.6290 0.5344 0.5603; C 0.5246 0.7960 0.7937; C 0.6281 0.5680 0.8220; C 0.7918 0.9620 0.5370; C 0.7287 0.9455 0.8452; C 0.6352 0.7143 0.5606; C 0.5964 0.6876 0.7574; C 0.9346 0.5824 0.6088; C 0.9780 0.6807 0.6685; C 0.8707 0.4593 0.6223; C 0.9688 0.6807 0.7559; C 0.8343 0.4050 0.6983; C 0.9136 0.5821 0.8054; C 0.8536 0.4596 0.7798; C 0.7871 0.9556 0.6967; C 0.7605 0.8971 0.6181; C 0.7324 0.8855 0.7580; C 0.6891 0.7866 0.6305; C 0.6717 0.7792 0.7174; H 0.7281 0.1885 0.5570; H 0.6590 0.0542 0.5016; H 0.7504 0.1472 0.4518; H 0.8966 0.1164 0.5864; H 0.9357 0.9283 0.5558; H 0.9068 0.0723 0.4804; H 0.7177 0.1915 0.8107; H 0.6668 0.1469 0.9064; H 0.6129 0.0928 0.8120; H 0.8564 0.8539 0.8920; H 0.8137 0.0176 0.9476; H 0.8636 0.0459 0.8502; H 0.4991 0.7523 0.6064; H 0.5068 0.7525 0.4975; H 0.5453 0.9177 0.5553; H 0.5900 0.4944 0.5064; H 0.5958 0.4882 0.6152; H 0.6961 0.4814 0.5577; H 0.4649 0.7270 0.8104; H 0.5036 0.8864 0.7492; H 0.5489 0.8554 0.8496; H 0.5705 0.5170 0.8542; H 0.6722 0.6224 0.8685; H 0.6655 0.4717 0.7934; H 0.7883 0.8681 0.4900; H 0.6899 0.8621 0.8825; H 0.6704 0.7470 0.5038; H 0.5628 0.6205 0.7081; H 0.9470 0.6111 0.5445; H 0.0184 0.7766 0.6444; H 0.8423 0.4061 0.5670; H 0.0031 0.7763 0.7881; H 0.7809 0.3176 0.6927; H 0.9126 0.6107 0.8707; H 0.8131 0.4087 0.8283; H 0.8402 0.0410 0.7084"}, "gas": {"Hf(C17H29)(C7H7)": {"search": "The learned potential OrbMol-v2 relaxed 40 shaken starts, with any groups turned, and no other isomer tried. DFT relaxed the shape that it has in the crystal's start, and the potential's lowest. They ended within 0.3 kJ/mol. One ring was then turned halfway to its next atom and it was relaxed again, which gained under 0.3 kJ/mol, if anything.", "ligand_atoms_at_bonding_distance": "Hf has 12 C", "dipole_D": 3.04, "structure_Å": "Hf 0.021 -0.850 -0.047; C 2.225 2.801 -2.439; C 3.305 0.602 -1.898; C 1.225 2.542 3.265; C 1.336 0.036 3.469; C -1.522 3.423 -1.920; C -2.400 1.087 -2.345; C -2.120 3.136 1.860; C -2.846 0.707 1.882; C 1.966 1.324 -2.084; C 0.551 1.213 2.875; C -1.156 1.929 -2.020; C -2.140 1.809 1.078; C 0.893 -2.283 -1.629; C 1.579 -2.521 -0.394; C -0.520 -2.180 -1.862; C 1.028 -2.699 0.917; C -1.589 -2.296 -0.915; C -0.349 -2.701 1.314; C -1.512 -2.526 0.496; C 1.515 1.017 0.474; C 1.073 1.231 -0.865; C 0.407 1.151 1.367; C -0.342 1.489 -0.814; C -0.755 1.442 0.570; H 2.723 3.310 -1.598; H 1.294 3.342 -2.656; H 2.879 2.879 -3.323; H 3.906 1.086 -1.111; H 3.165 -0.452 -1.621; H 3.891 0.642 -2.829; H 2.262 2.566 2.892; H 1.255 2.659 4.360; H 0.696 3.406 2.837; H 0.828 -0.920 3.276; H 1.447 0.160 4.558; H 2.348 -0.024 3.036; H -2.282 3.601 -1.143; H -1.934 3.783 -2.876; H -0.643 4.036 -1.670; H -2.879 1.465 -3.262; H -3.153 1.120 -1.543; H -2.129 0.034 -2.506; H -3.149 3.480 2.050; H -1.593 3.922 1.297; H -1.622 3.026 2.834; H -3.844 1.048 2.203; H -2.283 0.427 2.786; H -2.971 -0.201 1.273; H 1.445 0.854 -2.940; H -0.456 1.200 3.323; H -0.485 1.823 -2.890; H -2.762 1.984 0.188; H 1.527 -2.064 -2.490; H 2.667 -2.453 -0.437; H -0.809 -1.902 -2.877; H 1.756 -2.750 1.729; H -2.589 -2.089 -1.302; H -0.535 -2.769 2.387; H -2.460 -2.479 1.033; H 2.539 0.797 0.774"}}}, "run_times": ["r²SCAN single point on a molecule, to choose its spin, in VASP, 2 runs (61 atoms): 66 to 188 s each on 16 vCPUs (AMD EPYC).", "rev-vdW-DF2 relaxation of a crystal and its cell in VASP (244 atoms): 2,642 s on 32 vCPUs (AMD EPYC).", "single points on a crystal, up to r²SCAN+rVV10, in VASP (244 atoms): 412 s on 32 vCPUs (AMD EPYC).", "single points on a crystal, up to PBE0, in VASP (244 atoms): 2,465 s on 32 vCPUs (AMD EPYC).", "rev-vdW-DF2 single point on a molecule in its crystal's shape, in VASP (61 atoms): 149 s on 16 vCPUs (AMD EPYC).", "a search of a molecule's shapes, with the learned potential OrbMol-v2 (61 atoms): 561 s on 8 vCPUs (AMD EPYC).", "rev-vdW-DF2 relaxation of a molecule in VASP, 3 runs (61 atoms): 1,249 to 2,439 s each on 16 vCPUs (AMD EPYC).", "single points on a molecule, up to r²SCAN+rVV10, in VASP (61 atoms): 532 s on 16 vCPUs (AMD EPYC).", "single points on a molecule, up to PBE0, in VASP (61 atoms): 308 s on 16 vCPUs (AMD EPYC)."]}